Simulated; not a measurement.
{"material": "amorphous SiO₂/largely crystalline HfO₂ with an oxide layer of 50% Pa and 50% Ta, at 3.6×10¹⁴ cations/cm²", "family": "thinner and thicker dipole layers between amorphous silica and largely crystalline hafnia", "design": {"dopant": "Ta", "codopant": "Pa", "share": 50, "cations": 4}, "added_cations_1e14_per_cm2": {"Pa": 1.81, "Ta": 1.81}, "method": "Learned potentials made this structure. NEP89 quenched the two films, and PET-MAD relaxed them, and then, with every mass set to 25 u, melted the middle of the stack at 5000 K, held it at 3200 K for 4.5 ps, cooled it to 1400 K in 9 ps and then to 100 K, and relaxed it. r²SCAN at 500 eV (PAW, Γ point, dipole correction) then relaxed it for up to 12 steps, towards 0.12 eV/Å. Atoms tagged 0 stayed where the potentials put them, and those tagged 2 moved as one body. The undoped stacks' and crystalline oxides' values were calculated beforehand in the DFT code, with the same PAW files. A threshold shift is the vacuum step of a blank, which is the same stack with a layer of HfO₂, less this stack's. The blank's layer has as many cations as this one. What HSE06 adds to the blank is taken from a blank with eight. No cell was tested for whether bonds still join the silica to the hafnia.", "check_against_measurements": "At this dose the method failed its check. With La, Al and Y, mean shifts from the blank were 0.165 V off, where predicting no shift gives 0.166, though the three came out in the measured order. From the stack with no layer, which wasn't the check's zero, they were 0.05 V off. The measured values were interpolated or scaled from other doses, and the other elements and quantities are unchecked at this one. No measured shift was compared for Pa. Measured with Ta alone, in other stacks: about +0.1 V from a cap of unknown dose (Sato et al., VLSI Symposium 2008).", "limits": "There is no silicon channel, gate metal or fixed charge, and the layer was put at the interface by hand. The potentials have no explicit long-range electrostatics. PET-MAD's energies favour large dipoles more than r²SCAN's do, so it probably exaggerates differences between layers. The slab's free faces can set its gap. The melt's height is fixed by an assumed volume for each oxide, which the added thickness mostly repeats.", "note": "This is one small glass. Its step scatters from glass to glass by 0.6 to 1.2 V, depending on the layer, so only the mean of many is a prediction. A state's shares are as the DFT code divides it among the atoms, and another division would give other shares.", "zero_of_the_shifts": "The blank only adds HfO₂ to HfO₂, which should shift nothing, yet its vacuum step lies 0.21 ± 0.05 V from that of the stack with no layer, for an unknown cause. So the zero of these shifts is unsure by about that much, and those from the blank were mostly more negative than the measured ones.", "threshold_shift_of_all_cells_V": {"mean": -0.216, "standard_error": 0.064, "cells": 125, "mean_from_the_stack_with_no_layer": -0.003}, "r2SCAN": {"vacuum_step_hafnia_less_silica_eV": -1.533, "slab_gap_eV": 2.663, "highest_filled_state_shares": {"O": 0.95, "Si": 0.0, "Hf": 0.05, "Ta": 0.0, "Pa": 0.0}, "lowest_empty_state_shares": {"O": 0.11, "Si": 0.0, "Hf": 0.0, "Ta": 0.03, "Pa": 0.86}, "threshold_shift_V": -0.547, "largest_force_left_eV_per_angstrom": 0.088, "dopants": {"Pa": {"effective_coordination_number": 4.82, "oxygen_bond_angstrom": 2.135, "share_of_its_oxygens_on_Si": 0.3, "share_of_its_oxygens_on_Hf": 0.6}, "Ta": {"effective_coordination_number": 5.85, "oxygen_bond_angstrom": 1.989, "share_of_its_oxygens_on_Si": 0.18, "share_of_its_oxygens_on_Hf": 0.82}}, "Si_O_Si_bridges": 41, "oxygens_on_one_Si": 14, "O_O_bonds": 0}, "structure_from_the_learned_potentials": {"cell_angstrom": [10.5, 10.5, 28.0], "elements": "O O O O O Si O Si O O O O Si O Si O Si O Si O O O O Si O Si Si Si O Si O O O Si O Si Si O Si Si O O Si O O Si O Si O O O O O O O Si Si O O O O Si O O O O O O Si O O Si O Hf O O O O Hf Hf O O Hf O O Hf O O Hf O Hf O O O O O Hf O Hf O O O O O O O Hf O O O Hf Hf Hf O O Hf O Hf Hf O O O Hf Hf Hf O O O O O O Hf Hf Hf O O Hf O O O O O O Hf Ta O O O Pa Pa O O Ta O O O O O", "tags": "00010111010101100110000000010110111000000010110111001100010111111011110112222121121122112121222212112222122121122112121222111122211211121111121211111111111111", "positions_angstrom": [[1.98, 3.914, 7.893], [7.871, 2.614, 8.011], [5.545, 5.747, 6.515], [4.917, 7.891, 10.192], [4.013, 0.08, 5.935], [1.404, 1.405, 11.976], [3.402, 4.704, 10.492], [2.112, 5.599, 10.84], [9.98, 6.447, 5.133], [7.875, 6.435, 11.88], [4.756, 4.007, 8.283], [5.21, 2.636, 13.05], [0.583, 4.335, 8.623], [6.902, 9.6, 10.044], [3.529, 8.164, 10.991], [0.914, 9.46, 8.873], [7.845, 2.907, 6.396], [1.105, 0.368, 13.215], [2.067, 10.435, 9.461], [8.814, 4.104, 5.875], [8.344, 1.584, 5.561], [6.611, 7.559, 8.192], [1.002, 4.284, 5.48], [5.262, 9.753, 6.551], [1.362, 9.98, 6.359], [8.335, 0.04, 6.083], [10.143, 5.045, 5.974], [7.957, 7.707, 12.902], [5.351, 8.254, 5.928], [6.69, 7.674, 15.76], [1.794, 9.809, 19.077], [2.798, 0.661, 8.187], [1.662, 5.458, 12.399], [6.78, 10.058, 11.626], [5.258, 7.235, 15.225], [9.176, 7.733, 5.772], [5.084, 4.227, 6.713], [10.095, 8.07, 7.068], [2.203, 3.553, 6.305], [0.196, 9.522, 7.424], [6.27, 3.27, 6.145], [4.989, 9.603, 8.138], [4.611, 1.748, 11.845], [9.394, 0.018, 7.338], [0.355, 2.635, 12.176], [4.764, 4.066, 9.912], [2.123, 1.965, 6.0], [5.786, 2.666, 14.567], [5.344, 0.322, 11.775], [5.99, 4.873, 10.624], [6.756, 10.362, 6.422], [8.835, 9.25, 5.154], [2.403, 7.128, 10.458], [4.919, 1.577, 15.476], [10.26, 2.956, 8.796], [2.582, 0.539, 6.587], [6.294, 7.138, 6.645], [3.036, 9.628, 10.467], [7.734, 7.048, 5.964], [2.251, 5.517, 15.371], [8.518, 2.071, 10.552], [7.529, 5.0, 11.164], [8.402, 4.584, 9.837], [3.688, 7.942, 12.573], [1.328, 1.009, 10.426], [10.331, 5.324, 7.576], [4.766, 2.52, 10.446], [0.843, 5.083, 10.006], [8.725, 3.037, 9.319], [7.906, 3.978, 12.359], [3.7, 4.014, 5.897], [5.882, 8.674, 9.159], [10.227, 10.094, 17.648], [1.769, 7.253, 21.339], [5.267, 0.57, 22.867], [0.019, 0.883, 21.04], [5.266, 3.377, 22.804], [1.517, 2.176, 19.154], [8.77, 2.003, 21.334], [3.536, 8.035, 14.551], [3.039, 1.557, 12.325], [1.767, 0.57, 22.862], [5.431, 0.808, 17.453], [2.352, 3.164, 14.235], [5.27, 8.63, 22.813], [5.27, 7.254, 21.343], [1.83, 7.301, 19.152], [3.11, 7.949, 16.89], [3.52, 9.919, 22.438], [2.575, 2.198, 16.49], [0.02, 9.921, 22.436], [10.443, 7.273, 17.116], [3.518, 0.884, 21.046], [8.769, 5.818, 22.864], [5.264, 5.816, 22.866], [7.023, 8.662, 20.861], [10.464, 3.356, 18.781], [0.018, 6.136, 21.044], [8.745, 2.226, 12.531], [5.202, 7.387, 19.152], [1.767, 5.817, 22.86], [3.518, 6.137, 21.044], [1.765, 3.377, 22.799], [7.018, 6.138, 21.051], [7.775, 7.561, 14.548], [3.512, 3.407, 20.849], [0.016, 4.666, 22.429], [3.545, 0.098, 17.524], [0.018, 8.657, 20.858], [9.761, 5.507, 15.237], [2.02, 6.308, 17.351], [3.515, 4.667, 22.43], [5.267, 2.002, 21.337], [8.793, 2.216, 19.24], [1.445, 7.988, 14.441], [7.02, 9.92, 22.442], [8.698, 4.885, 18.811], [1.767, 2.002, 21.331], [7.315, 3.256, 18.546], [1.772, 8.628, 22.808], [8.767, 3.378, 22.803], [0.014, 3.408, 20.846], [3.451, 3.93, 15.991], [6.836, 8.328, 18.663], [1.489, 0.758, 17.666], [9.076, 0.301, 15.096], [7.017, 3.411, 20.851], [7.019, 0.888, 21.053], [8.77, 8.629, 22.816], [9.776, 2.88, 14.428], [1.398, 0.008, 15.704], [7.017, 4.668, 22.435], [0.093, 8.577, 18.753], [3.575, 8.884, 18.69], [8.733, 7.778, 19.198], [8.773, 0.571, 22.864], [2.758, 1.051, 14.695], [5.557, 9.908, 18.885], [5.503, 2.302, 18.779], [0.466, 4.875, 17.608], [3.35, 4.915, 17.666], [3.527, 8.66, 20.857], [3.804, 9.909, 14.516], [8.77, 7.256, 21.344], [8.814, 2.022, 15.895], [7.928, 0.422, 12.341], [5.329, 4.043, 15.292], [7.433, 6.749, 16.973], [0.726, 4.498, 13.989], [10.443, 9.278, 14.578], [6.742, 8.676, 12.475], [7.338, 1.59, 17.122], [9.154, 5.715, 17.05], [6.602, 9.046, 16.685], [7.354, 2.298, 14.45], [8.236, 3.876, 16.695], [9.45, 8.351, 12.904], [10.336, 2.161, 17.067]]}, "structure_after_r2SCAN": {"cell_angstrom": [10.5, 10.5, 28.0], "elements": "O O O O O Si O Si O O O O Si O Si O Si O Si O O O O Si O Si Si Si O Si O O O Si O Si Si O Si Si O O Si O O Si O Si O O O O O O O Si Si O O O O Si O O O O O O Si O O Si O Hf O O O O Hf Hf O O Hf O O Hf O O Hf O Hf O O O O O Hf O Hf O O O O O O O Hf O O O Hf Hf Hf O O Hf O Hf Hf O O O Hf Hf Hf O O O O O O Hf Hf Hf O O Hf O O O O O O Hf Ta O O O Pa Pa O O Ta O O O O O", "tags": "00010111010101100110000000010110111000000010110111001100010111111011110112222121121122112121222212112222122121122112121222111122211211121111121211111111111111", "positions_angstrom": [[1.98, 3.914, 7.893], [7.871, 2.614, 8.011], [5.545, 5.747, 6.515], [4.89, 7.831, 10.145], [4.013, 0.08, 5.935], [1.391, 1.292, 11.952], [3.376, 4.64, 10.5], [2.093, 5.543, 10.844], [9.98, 6.447, 5.133], [7.785, 6.345, 11.802], [4.756, 4.007, 8.283], [5.19, 2.6, 12.941], [0.583, 4.335, 8.623], [6.888, 9.538, 10.033], [3.501, 8.095, 10.935], [0.914, 9.46, 8.873], [7.845, 2.907, 6.396], [1.051, 0.213, 13.128], [2.08, 10.412, 9.444], [8.814, 4.104, 5.875], [8.344, 1.584, 5.561], [6.611, 7.559, 8.192], [1.002, 4.284, 5.48], [5.262, 9.753, 6.551], [1.362, 9.98, 6.359], [8.335, 0.04, 6.083], [10.143, 5.045, 5.974], [7.911, 7.596, 12.816], [5.351, 8.254, 5.928], [6.623, 7.384, 15.608], [1.662, 9.438, 18.908], [2.798, 0.661, 8.187], [1.661, 5.353, 12.404], [6.746, 9.964, 11.605], [5.215, 6.944, 15.017], [9.176, 7.733, 5.772], [5.084, 4.227, 6.713], [10.095, 8.07, 7.068], [2.203, 3.553, 6.305], [0.196, 9.522, 7.424], [6.27, 3.27, 6.145], [4.989, 9.603, 8.138], [4.578, 1.657, 11.785], [9.394, 0.018, 7.338], [0.386, 2.57, 12.156], [4.715, 3.976, 9.899], [2.123, 1.965, 6.0], [5.746, 2.514, 14.461], [5.319, 0.238, 11.765], [5.953, 4.715, 10.642], [6.756, 10.362, 6.422], [8.835, 9.25, 5.154], [2.368, 7.063, 10.414], [4.826, 1.408, 15.301], [10.26, 2.956, 8.796], [2.582, 0.539, 6.587], [6.294, 7.138, 6.645], [3.025, 9.577, 10.449], [7.734, 7.048, 5.964], [2.183, 5.178, 15.296], [8.536, 1.998, 10.51], [7.487, 4.886, 11.152], [8.383, 4.527, 9.837], [3.653, 7.824, 12.506], [1.342, 0.996, 10.388], [10.331, 5.324, 7.576], [4.658, 2.407, 10.372], [0.808, 5.048, 10.024], [8.732, 3.004, 9.306], [7.904, 3.877, 12.348], [3.7, 4.014, 5.897], [5.858, 8.647, 9.143], [10.171, 9.641, 17.327], [1.634, 6.843, 21.156], [5.132, 0.16, 22.683], [-0.116, 0.473, 20.857], [5.131, 2.967, 22.621], [1.382, 1.799, 18.994], [8.635, 1.593, 21.151], [3.467, 7.786, 14.475], [3.032, 1.396, 12.316], [1.632, 0.16, 22.678], [5.343, 0.406, 17.266], [2.296, 2.912, 14.196], [5.136, 8.22, 22.629], [5.135, 6.844, 21.16], [1.691, 6.933, 18.992], [3.044, 7.569, 16.755], [3.385, 9.508, 22.255], [2.524, 1.862, 16.397], [-0.114, 9.51, 22.253], [10.358, 6.906, 16.952], [3.384, 0.474, 20.863], [8.634, 5.407, 22.681], [5.129, 5.406, 22.683], [6.888, 8.252, 20.678], [10.327, 2.972, 18.612], [-0.116, 5.726, 20.861], [8.714, 2.099, 12.467], [5.076, 6.997, 18.966], [1.632, 5.406, 22.676], [3.384, 5.727, 20.861], [1.63, 2.967, 22.616], [6.883, 5.728, 20.868], [7.77, 7.365, 14.454], [3.377, 2.996, 20.666], [-0.119, 4.256, 22.245], [3.447, -0.265, 17.381], [-0.116, 8.247, 20.675], [9.662, 5.168, 15.12], [1.924, 5.929, 17.233], [3.38, 4.257, 22.247], [5.133, 1.592, 21.154], [8.653, 1.831, 19.062], [1.376, 7.732, 14.379], [6.885, 9.51, 22.259], [8.563, 4.522, 18.676], [1.633, 1.592, 21.147], [7.175, 2.887, 18.403], [1.637, 8.218, 22.624], [8.632, 2.968, 22.62], [-0.121, 2.998, 20.662], [3.426, 3.589, 15.919], [6.708, 7.937, 18.51], [1.406, 0.398, 17.507], [8.969, 0.001, 14.94], [6.882, 3.001, 20.668], [6.884, 0.478, 20.869], [8.636, 8.219, 22.633], [9.757, 2.605, 14.359], [1.365, -0.265, 15.542], [6.882, 4.257, 22.252], [-0.023, 8.204, 18.568], [3.471, 8.532, 18.541], [8.62, 7.386, 19.004], [8.639, 0.161, 22.68], [2.735, 0.782, 14.572], [5.442, 9.529, 18.722], [5.393, 1.878, 18.62], [0.349, 4.521, 17.484], [3.235, 4.54, 17.597], [3.392, 8.25, 20.673], [3.816, 9.645, 14.534], [8.635, 6.846, 21.161], [8.727, 1.716, 15.757], [7.916, 0.315, 12.274], [5.329, 3.845, 15.284], [7.32, 6.414, 16.803], [0.704, 4.244, 13.898], [10.373, 9.008, 14.578], [6.694, 8.588, 12.46], [7.218, 1.252, 16.936], [9.05, 5.374, 16.929], [6.5, 8.741, 16.543], [7.296, 2.09, 14.326], [8.186, 3.521, 16.579], [9.404, 8.233, 12.817], [10.244, 1.76, 16.935]]}, "run_times": ["melt and quench of 2 cells with the learned potential PET-MAD, 64 runs (158 atoms): 1,996 to 6,061 s each on 4 vCPUs (AMD EPYC, Intel Xeon).", "r²SCAN relaxation, 128 runs (158 atoms): 222 to 3,724 s each on 16 vCPUs (AMD EPYC, Intel Xeon).", "HSE06 single point, 4 runs (158 atoms): 370 to 707 s each on 16 vCPUs (AMD EPYC, Intel Xeon)."]}